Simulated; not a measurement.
{"formula": "TlHfS2Cl", "space_group": "P2_1/m", "property": "electric field gradients and quadrupole couplings", "method": {"name": "r²SCAN+rVV10", "program": "dft", "known_error": "In our tests on 74 crystals, 83 quadrupole couplings of various elements lay typically 10% from the measured ones, and within 25% four times in five, though small ones can be far off."}, "notes": ["The gradients are for atoms at rest. Vzz is the tensor's principal value of largest size. A coupling is the size of eQVzz/h, for the isotope's tabulated quadrupole moment Q (Stone, IAEA, INDC(NDS)-0833, 2021). A site's number counts its element's sites in the structure's order.", "Spin–orbit coupling is left out, which can move the gradients at and beside Tl and Hf. In our tests it moved some heavy elements' by next to nothing, and Bi's in Bi₂Se₃ by over half.", "We haven't compared a gradient at Tl with measurement, so the known error doesn't cover it.", "The remaining notes are on the crystal's structure and ground state.", "The gap in r²SCAN+rVV10 is typically 20 to 30% too narrow, by our tests."], "caution": "Some of these results are doubtful; see the notes after them.", "structure": {"cell": {"a": 8.332, "b": 3.678, "c": 8.804, "beta": 107.52}, "sites": [["Tl", "2e", 0.1956, 0.25, 0.2634], ["Hf", "2e", 0.683, 0.25, 0.1444], ["S", "2e", 0.127, 0.25, 0.8879], ["S", "2e", 0.5315, 0.25, 0.8425], ["Cl", "2e", 0.7894, 0.25, 0.4337]], "relaxed_in": "r²SCAN+rVV10", "starting_structure": "a calculated one from the Alexandria database"}, "values": {"sites": {"Tl": {"Vzz_1e21_V_per_m2": -4.25, "asymmetry": 0.86}, "Hf": {"Vzz_1e21_V_per_m2": 2.49, "asymmetry": 0.38, "isotope": "177Hf", "quadrupole_coupling_size_MHz": 203, "highest_NQR_line_MHz": 42.8}, "S1": {"Vzz_1e21_V_per_m2": -1.66, "asymmetry": 0.53, "isotope": "33S", "quadrupole_coupling_size_MHz": 2.79, "highest_NQR_line_MHz": 1.46}, "S2": {"Vzz_1e21_V_per_m2": -1.55, "asymmetry": 0.1, "isotope": "33S", "quadrupole_coupling_size_MHz": 2.59, "highest_NQR_line_MHz": 1.3}, "Cl": {"Vzz_1e21_V_per_m2": 7.05, "asymmetry": 0.16, "Vzz_axis": "towards a neighbouring Hf", "isotope": "35Cl", "quadrupole_coupling_size_MHz": 13.9, "highest_NQR_line_MHz": 7.0}}}, "ground_state": {"method": "r²SCAN+rVV10", "program": "dft", "energy_above_hull_meV_per_atom": 7, "magnetic_order": "none"}, "notes_on_the_results": {"notes": ["By Löwdin's projections, Cl's p orbital along the axis of Vzz holds 1.71 electrons, and the two across it 1.84 each on average. These counts move charge from anions to cations, so they compare only between sites with like neighbours, and to about 0.03 electron. In our tests an imbalance of under 0.2 electron followed the gradient poorly.", "Where the asymmetry is near 1, Vzz's sign and axis say little."]}, "run_times": {"this_property": ["r²SCAN+rVV10 single point with electric field gradients (10 atoms, 150 k-points): 5 s on 16 vCPUs (AMD EPYC).", "r²SCAN+rVV10 single point (10 atoms, 150 k-points): 10 s on 16 vCPUs (Intel Xeon).", "Together these used 4.0 vCPU-minutes."]}}